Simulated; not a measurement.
{"formula": "TlCoNpS3", "space_group": "Cmcm", "property": "electric field gradients and quadrupole couplings", "method": {"name": "r²SCAN", "program": "dft", "known_error": "In our tests on 74 crystals, none a known magnet or with a U, 83 quadrupole couplings lay typically 10% from the measured ones, but small ones can be far off, and in four salts with nearly degenerate d orbitals Fe's Mössbauer splittings were mostly 1.6 to 3 times too large."}, "notes": ["The gradients are for atoms at rest. Vzz is the tensor's principal value of largest size. A coupling is the size of eQVzz/h, for the isotope's tabulated quadrupole moment Q (Stone, IAEA, INDC(NDS)-0833, 2021). A site's number counts its element's sites in the structure's order.", "Spin–orbit coupling is left out, which can move the gradients at and beside Tl and Np. In our tests it moved some heavy elements' by next to nothing, and Bi's in Bi₂Se₃ by over half.", "We haven't compared a gradient at Tl with measurement, so the known error doesn't cover it.", "The gradients are those of the magnetic state, whose order, uneven filling of the orbitals or slight distortion can give a site a gradient or an asymmetry that the structure's symmetry forbids. Where it makes a site's atoms differ, the largest is given. An NQR line leaves out the hyperfine field of that order, which would split it.", "The remaining notes are on the crystal's structure and ground state.", "A partly filled 5f shell has several states in r²SCAN, and a calculation can end in one that is up to 0.1 eV per atom above the lowest, with another gap and another ranking of the magnetic orders.", "The ground state's moments on neptunium are the spins alone, without the orbital moments that spin–orbit coupling brings. The real moments on neptunium, and their order, may be quite different, or they may vanish.", "r²SCAN puts the filled 5f levels of neptunium too high and the empty ones too low, so the real gap may be much wider than r²SCAN's.", "r²SCAN can choose the wrong magnetic order, or give one to a crystal that really has none.", "r²SCAN puts the magnetic metals Cr, Fe and Co too low in energy beside many of their compounds, so this crystal's energy above the hull may be too high."], "caution": "Some of these results are doubtful; see the notes after them.", "structure": {"cell": {"a": 3.941, "b": 14.064, "c": 10.386}, "sites": [["Tl", "4c", 0, 0.2646, 0.25], ["Co", "4c", 0, 0.5447, 0.25], ["Np", "4a", 0, 0, 0], ["S", "4c", 0, 0.9458, 0.25], ["S", "8f", 0, 0.3745, 0.5614]], "relaxed_in": "r²SCAN", "starting_structure": "a calculated one from the Alexandria database"}, "values": {"sites": {"Tl": {"Vzz_1e21_V_per_m2": 3.73, "asymmetry": 0.83}, "Co": {"Vzz_1e21_V_per_m2": 3.24, "asymmetry": 0.59, "Vzz_axis": "along a", "isotope": "59Co", "quadrupole_coupling_size_MHz": 32.9, "highest_NQR_line_MHz": 6.79}, "Np": {"Vzz_1e21_V_per_m2": null}, "S1": {"Vzz_1e21_V_per_m2": -3.93, "asymmetry": 1.0, "isotope": "33S", "quadrupole_coupling_size_MHz": 6.6, "highest_NQR_line_MHz": 3.81}, "S2": {"Vzz_1e21_V_per_m2": 4.22, "asymmetry": 0.38, "isotope": "33S", "quadrupole_coupling_size_MHz": 7.08, "highest_NQR_line_MHz": 3.63}}}, "ground_state": {"method": "r²SCAN", "program": "dft", "energy_above_hull_meV_per_atom": 19, "magnetic_order": "antiferromagnetic"}, "notes_on_the_results": {"notes": ["In 10²¹ V/m², Vzz comes out as +14.4 (asymmetry 0.64) at Np. That isn't given as a value, since the f shell may be partly filled, and this calculation can't be relied on for which of its orbitals are filled.", "By Löwdin's projections, Co's d orbitals hold 7.65 electrons, and dxy + dx²−y² − (dxz + dyz)/2 − dz² is +0.04, with z along the axis of Vzz. These counts move charge from anions to cations, so they compare only between sites with like neighbours, and to about 0.03 electron. A positive imbalance makes Vzz more positive, but uneven p orbitals, which aren't counted, often outweigh it.", "Where the asymmetry is near 1, Vzz's sign and axis say little."]}, "run_times": {"this_property": ["r²SCAN single point with electric field gradients (24 atoms, 72 k-points, spin-polarised): 5.9 min on 16 vCPUs (Intel Xeon).", "r²SCAN single point (24 atoms, 72 k-points, spin-polarised): 7.8 min on 16 vCPUs (Intel Xeon).", "Together these used 3.7 vCPU-hours."]}}